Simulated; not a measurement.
{"formula": "SmPd2Al3", "space_group": "P6/mmm", "property": "relaxed structure and ground state", "method": {"name": "LDA", "program": "our DFT code", "in_general": "The crystal is relaxed with density functional theory in our DFT code, a plane-wave PAW code, using LDA, the local density approximation, with spin. DFT starts from a learned potential's guess (PET-MAD or PET-OMat) where that lies near the starting structure, and from the starting structure too where the guess goes far. A few collinear magnetic orders are tried wherever a moment survives, and the relaxation keeps the starting symmetry unless such an order lowers it. All this is at 0 K, for perfectly ordered crystals, without zero-point energy, spin–orbit coupling, a Hubbard U or long-range dispersion forces.", "caveats": ["Holding 4f in the core can leave false steps in formation energy against La and Lu, which keep it in the valence. We haven't measured them in LDA. A frozen 4f shell overstates the lanthanides' contraction. In our r²SCAN tests against measured cells, insulators' volumes were typically 2% too large with Pr or Nd and 1 to 2% too small with Dy to Tm, against 0.5% too large with Y, La or Lu.", "Its PAW files were made for PBE, and in tests two programs' LDA formation energies typically differed by 0.01 eV per atom, and by 0.02 in oxides.", "Our PAW files hold the 4f electrons of Sm in the core, as those of a trivalent ion, so its 4f moments and levels are left out unless a method treats that shell by name."]}, "notes": ["Sm is calculated as trivalent, with its 4f electrons held in the core, so their moment and levels are left out. Its PAW file is pslibrary's, regenerated by Quantum ESPRESSO 7.5's atomic code with an added f projector that was set by agreement with VASP.", "Holding 4f in the core can leave false steps in formation energy against La and Lu, which keep it in the valence. We haven't measured them in LDA. A frozen 4f shell overstates the lanthanides' contraction. In our r²SCAN tests against measured cells, insulators' volumes were typically 2% too large with Pr or Nd and 1 to 2% too small with Dy to Tm, against 0.5% too large with Y, La or Lu."], "values": {"volume_Å3_per_atom": 17.04, "density_g_per_cm3": 7.21, "formation_energy_eV_per_atom": -0.879, "band_gap_eV": 0.0, "magnetic_order_without_4f_moments": "none"}, "structure": {"cell": {"a": 5.334, "c": 4.15}, "sites": [["Sm", "1a", 0, 0, 0], ["Pd", "2c", "1/3", "2/3", 0], ["Al", "3g", 0.5, 0, 0.5]], "relaxed_in": "LDA", "starting_structure": "a measured one from the Crystallography Open Database", "before_relaxation": {"space_group": "P6/mmm", "cell": {"a": 5.413, "c": 4.2}, "sites": [["Sm", "1a", 0, 0, 0], ["Pd", "2c", "1/3", "2/3", 0], ["Al", "3g", 0.5, 0, 0.5]]}}, "measured": ["Measured at an unlisted temperature: a = 5.413 Å and c = 4.200 Å (Physik (Berlin) 186, 661, 1993; COD 1522065). The relaxed volume is 4.0% smaller."], "notes_on_the_results": {"notes": ["Relaxed SmPd₂Al₃: space group P6/mmm, 6 atoms in the primitive cell, 17.04 Å³ per atom, 7.21 g/cm³", "Neighbours: Sm has 6 Pd at 3.08 Å and 12 Al at 3.38 Å. Pd has 6 Al at 2.58 Å, 3 Pd at 3.08 Å and 3 Sm at 3.08 Å. Al has 4 Pd at 2.58 Å, 4 Al at 2.67 Å and 4 Sm at 3.38 Å [icosahedron].", "Formation energy: −0.879 eV per atom, from rhombohedral Sm (space group R-3m), fcc Pd (space group Fm-3m) and fcc Al (space group Fm-3m).", "Magnetism: no moments. No lower state came from starting with parallel spins. Sm's 4f moment is left out, since its 4f electrons are held in the core.", "Band gap (LDA): none, so it is a metal. The density of states at the Fermi level, averaged over about 0.1 eV, is 0.42 per eV per atom."]}, "run_times": {"this_calculation": ["The learned potential PET-OMat, first guess at the structure, which DFT may not use (6 atoms): 8 s on 4 vCPUs (AMD EPYC).", "Our DFT code, LDA single point, 5 runs (6 atoms): from 3 s (150 k-points, spin-polarised) to 6 s (1,200 k-points) on 4 vCPUs (AMD EPYC), summing to 22 s.", "Our DFT code, LDA relaxation, 2 runs (6 atoms): 13 s (441 k-points, 5 steps) and 19 s (1,200 k-points, 4 steps) on 4 vCPUs (AMD EPYC).", "Our DFT code, LDA single point with band energies (6 atoms, 640 k-points, bands at 171 k-points): 7 s on 4 vCPUs (AMD EPYC).", "Together these used 4.6 vCPU-minutes."]}}